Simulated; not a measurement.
{"formula": "U3Ni3Sn4", "space_group": "I-43d", "property": "vacancy", "of": {"defect": "Sn vacancy", "charge": 0}, "method": {"name": "r²SCAN supercell, relaxed in a fixed cell", "program": "dft", "known_error": "In 25 pure metals the vacancy's energy was 0.3 eV from the measured one on average and up to 1.1 eV off; no alloy or metallic compound was checked, and of magnetic compounds only two oxides, whose O vacancies were 0.3 and 0.9 eV too high."}, "notes": ["It is in an antiferromagnetic supercell of 60 atoms that repeats every 9.4 Å.", "In the compound the chemical potential of Sn is at most its element's, and wherever it is lower, the vacancy costs less by as much.", "The values leave out spin–orbit coupling.", "The remaining notes are on the crystal's structure and ground state.", "A partly filled 5f shell has several states in r²SCAN, and a calculation can end in one that is up to 0.1 eV per atom above the lowest, with another gap and another ranking of the magnetic orders. In our tests, r²SCAN's volumes for metals with moments on uranium ran from 4% too small to 7% too large.", "DFT can miss strong correlation in the 5f bands of uranium, so the real states at the Fermi level may be quite different.", "r²SCAN can give a metal moments that are too large, or that the real one lacks, and can choose the wrong order."], "caution": "Some of these results are doubtful; see the notes after them.", "values": {"formation_energy_with_its_atom_put_in_its_element_eV": 2.54, "the_same_with_no_atom_moved_eV": 2.68, "element_as": "grey Sn (space group Fd-3m)", "change_of_net_moment_muB": 0.1}, "structure": {"cell": {"a": 9.439}, "sites": [["U", "12a", 0.375, 0, 0.25], ["Ni", "12b", 0.875, 0, 0.25], ["Sn", "16c", 0.08, 0.08, 0.08]], "relaxed_in": "r²SCAN", "starting_structure": "a measured one from the Crystallography Open Database"}, "ground_state": {"method": "r²SCAN", "program": "dft", "energy_above_hull_meV_per_atom": 0, "magnetic_order": "antiferromagnetic"}, "notes_on_the_results": {"notes": ["A magnetic order or a slight distortion makes its Sn atoms unlike, and this is the cheapest that was calculated.", "Relaxing moves the nearest atoms: 3 Ni by 0.15 Å outwards.", "A learned potential (PET-OMat) gave DFT its first guesses, and found no other low minimum by pushing the atoms around this vacancy. Also relaxed: another Sn, 0.01 eV higher (its largest move is Ni's 0.15 Å).", "The supercell may have ended in another state of the 5f electrons than the perfect crystal, which would shift this energy.", "The remaining notes are on the crystal's structure and ground state.", "The ground state's moments on uranium are the spins alone, without the orbital moments that spin–orbit coupling brings. The real moments on uranium, and their order, may be quite different, and in many such metals they vanish.", "In its magnetic order, a distortion strains the crystal by up to 0.4% and shifts atoms by up to 0.01 Å, which is averaged out in the structure that is given."]}, "run_times": {"this_property": ["The learned potential PET-OMat, relaxations of a supercell with a vacancy (59 atoms, 2 defect positions): 28 s on 16 vCPUs (Intel Xeon).", "r²SCAN relaxation in a fixed cell, 3 runs (12 k-points, spin-polarised, 4 steps): from 4.8 min to 5.4 min (both of those: 59 atoms) on 16 vCPUs (AMD EPYC), summing to 15 min.", "r²SCAN single point, 4 runs (spin-polarised): from 48 s (20 atoms, 36 k-points) to 8.5 min (20 atoms, 441 k-points) on 16 vCPUs (AMD EPYC), summing to 16 min.", "r²SCAN single point, 2 runs (59 atoms, 147 k-points, spin-polarised): 14 to 25 min each on 32 vCPUs.", "Together these used 30 vCPU-hours.", "Its runs, timed or not, include those on the perfect crystal, but not any shared ones behind its element's energy."]}}